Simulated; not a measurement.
{"formula": "Pb2InNpCl8", "space_group": "P2/m", "property": "effective masses", "method": {"name": "r²SCAN+rVV10 without spin–orbit coupling or phonons, as the bare bands' conductivity masses, averaged over each edge's carriers at 300 K", "program": "The DFT code and BoltzTraP2 26.3.1"}, "notes": ["A carrier's mass is the harmonic mean over directions.", "The distance to the next band is the least at one k-point, among the states within 0.1 eV of the edge.", "A density-of-states mass is that of one band with both spins which would hold as many carriers.", "The moments are held in their order, which a real crystal may have lost at 300 K. Another order, even of nearly the same energy, can halve or double a heavy mass.", "Values are capped at 50 mₑ. A heavier mass is only rough, and the interpolation's noise can make it far too light.", "In reality an actinide's 5f bands are much changed by spin–orbit coupling and by correlation, which are left out, so the figures for any edge that is made of them are only a rough guide.", "Coordinates of k are in the reciprocal axes of the conventional cell.", "The remaining notes are on the crystal's structure and ground state.", "A partly filled 5f shell has several states in r²SCAN, and a calculation can end in one that is up to 0.1 eV per atom above the lowest, with another gap and another ranking of the magnetic orders.", "The ground state's moments on neptunium are the spins alone, without the orbital moments that spin–orbit coupling brings. The real moments on neptunium, and their order, may be quite different, or they may vanish.", "r²SCAN puts the filled 5f levels of neptunium too high and the empty ones too low, so the real gap may be much wider than r²SCAN's, as it was by 1.5 to 2 eV in our tests of three dioxides.", "With spin–orbit coupling a gap in r²SCAN+rVV10 is usually too narrow, so it needn't be nearer the real one than the gap without.", "r²SCAN+rVV10 can choose the wrong magnetic order, or give one to a crystal that really has none."], "caution": "Some of these results are doubtful; see the notes after them.", "values": {"electron_mass_mₑ": 3.6, "electron_masses_by_direction_mₑ": {"along b": 1.7, "along c": 5.0, "along a": 14}, "electron_density_of_states_mass_mₑ": 2.9, "effective_density_of_conduction_states_at_300_K_per_cm3": 1.3e+20, "conduction_bottom_at": "near k = (0.25, 0, −0.03)", "distance_to_the_next_conduction_band_of_its_spin_eV": 0.02, "distance_to_the_conduction_bottom_of_the_other_spin_eV": 0.05, "hole_mass_mₑ": 14, "hole_masses_by_direction_mₑ": {"at 3° from [101]": 5.4, "along [10−1]": 47, "along b": "over 50"}, "hole_density_of_states_mass_mₑ": 9.6, "effective_density_of_valence_states_at_300_K_per_cm3": 7.5e+20, "valence_top_at": "zone-boundary point k = (0.5, 0.5, 0)", "distance_to_the_next_valence_band_of_its_spin_eV": 0.07, "distance_to_the_valence_top_of_the_other_spin_eV": 0.75}, "structure": {"cell": {"a": 6.75, "b": 8.932, "c": 6.303, "beta": 90.3}, "sites": [["Pb", "2i", 0, 0.2453, 0], ["In", "1g", 0.5, 0, 0.5], ["Np", "1h", 0.5, 0.5, 0.5], ["Cl", "2m", 0.2425, 0, 0.896], ["Cl", "2n", 0.266, 0.5, 0.8607], ["Cl", "4o", 0.2448, 0.2782, 0.3754]], "relaxed_in": "r²SCAN+rVV10", "starting_structure": "a calculated one from the Alexandria database"}, "ground_state": {"method": "r²SCAN+rVV10", "program": "dft", "energy_above_hull_meV_per_atom": 101, "magnetic_order": "ferromagnetic", "kind_of_order_is_decided_in_this_method": false}, "notes_on_the_results": {"notes": ["Spin–orbit coupling, which is left out, takes much of r²SCAN+rVV10's gap, so the real masses may be far from these, and even several times lighter.", "Holes, whose edge lies at the zone-boundary point k = (0.5, 0.5, 0): 5.42 mₑ at 3° from [101], 46.8 along [10−1] and 360 along b, with a harmonic mean of 14.4. Their density-of-states mass, that of one band with both spins which would hold as many carriers as all their valleys do, is 9.64 mₑ. At the edge's own wavevector, the next band of its spin lies 0.16 eV lower. Among the states within 0.1 eV of the edge, that vertical distance falls to about 0.07 eV. The other spin's edge lies about 0.75 eV lower.", "HSE06 puts the conduction bottom at zone-boundary point k = (0.5, 0, 0), so the electrons' masses may differ from these.", "HSE06 puts the valence top at zone-boundary point k = (0, 0.5, 0), so the holes' masses may differ from these.", "The gap of these bands, 1.77 eV, is well under HSE06's, 2.99, so their edges may be other states than the real ones, or have other shapes.", "The remaining notes are on the crystal's structure and ground state.", "The magnetic order is undecided, since the states that were compared may fill their orbitals differently."], "on_the_method": {"known_error": "We have no test on magnets or on bands as narrow as its electrons' and holes', whose masses depend strongly on the functional, and whose real carriers often hop as small polarons."}}, "run_times": {"this_property": ["r²SCAN+rVV10 single point with band energies, 7 runs (12 atoms, 96 k-points, spin-polarised): from 82 s (bands at 255 k-points) to 3.1 min (bands at 320 k-points) on 16 vCPUs, summing to 15 min.", "BoltzTraP2, band interpolation and Boltzmann transport (12 atoms, 9 bands, 551 irreducible k-points): 24 s on 4 vCPUs (Intel Xeon).", "Together these used 4.0 vCPU-hours."]}}